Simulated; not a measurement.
{"formula": "Ni4Pd5Pt2", "space_group": "C2/m", "property": "electric field gradients and quadrupole couplings", "method": {"name": "r²SCAN", "program": "our DFT code", "known_error": "These runs use our DFT code's usual PAW data, as the ground state did."}, "notes": ["The gradients are for atoms at rest. Vzz is the tensor's principal value of largest size. A coupling is the size of eQVzz/h, for the isotope's tabulated quadrupole moment Q (Stone, IAEA, INDC(NDS)-0833, 2021). A site's number counts its element's sites in the structure's order.", "Spin–orbit coupling is left out, which can move the gradients at and beside Pt. In our tests it moved some heavy elements' by next to nothing, and Bi's in Bi₂Se₃ by over half.", "We haven't compared a gradient at Pt with measurement, so the known error doesn't cover it.", "The gradients are those of the magnetic state, whose order, uneven filling of the orbitals or slight distortion can give a site a gradient or an asymmetry that the structure's symmetry forbids. Where it makes a site's atoms differ, the largest is given. An NQR line leaves out the hyperfine field of that order, which would split it.", "The remaining notes are on the crystal's structure and ground state.", "r²SCAN can give a metal moments that are too large, or that the real one lacks, and can choose the wrong order."], "structure": {"cell": {"a": 8.529, "b": 3.813, "c": 9.486, "beta": 103.11}, "sites": [["Ni", "4i", 0.1887, 0, 0.271], ["Ni", "4i", 0.4487, 0, 0.1816], ["Pd", "2a", 0, 0, 0], ["Pd", "4i", 0.2794, 0, 0.905], ["Pd", "4i", 0.3612, 0, 0.5522], ["Pt", "4i", 0.0837, 0, 0.6466]], "relaxed_in": "r²SCAN", "starting_structure": "a calculated one from the Alexandria database"}, "values": {"sites": {"Ni1": {"Vzz_1e21_V_per_m2": -3.37, "asymmetry": 0.57, "isotope": "61Ni", "quadrupole_coupling_size_MHz": 13.2, "highest_NQR_line_MHz": 6.95}, "Ni2": {"Vzz_1e21_V_per_m2": -3.89, "asymmetry": 0.41, "isotope": "61Ni", "quadrupole_coupling_size_MHz": 15.2, "highest_NQR_line_MHz": 7.82}, "Pd1": {"Vzz_1e21_V_per_m2": -2.01, "asymmetry": 0.66, "isotope": "105Pd", "quadrupole_coupling_size_MHz": 32.1, "highest_NQR_line_MHz": 8.97}, "Pd2": {"Vzz_1e21_V_per_m2": -0.98, "asymmetry": 0.29, "isotope": "105Pd", "quadrupole_coupling_size_MHz": 15.6, "highest_NQR_line_MHz": 4.62}, "Pd3": {"Vzz_1e21_V_per_m2": 0.56, "asymmetry": 0.62, "isotope": "105Pd", "quadrupole_coupling_size_MHz": 8.98, "highest_NQR_line_MHz": 2.53}, "Pt": {"Vzz_1e21_V_per_m2": 2.93, "asymmetry": 0.77, "Vzz_axis": "along b"}}}, "ground_state": {"method": "r²SCAN", "program": "our DFT code", "energy_above_hull_meV_per_atom": 41, "magnetic_order": "ferromagnetic"}, "notes_on_the_results": {"notes": ["By Löwdin's projections in our DFT code, Pt's d orbitals hold 9.05 electrons, and dxy + dx²−y² − (dxz + dyz)/2 − dz² is −0.01, with z along the axis of Vzz. These counts move charge from anions to cations, so they compare only between sites with like neighbours, and to about 0.03 electron. A positive imbalance makes Vzz more positive, but uneven p orbitals, which aren't counted, often outweigh it.", "The gradient at Pd1, Pd2, Pd3 and Pt is what is left of large parts that cancel. In our repeats of gradients over 0.3 × 10²¹ V/m² that passed our other checks, our DFT code's and VASP's sizes differed by over a quarter at 3 of 36 sites of Pd.", "The gradient at Ni1 and Ni2 is less sure than the known error says. In our repeats of gradients over 0.3 × 10²¹ V/m² that passed our other checks, our DFT code's and VASP's sizes differed by over a quarter at 17 of 48 sites of Ni, against 4% of the sites of most other elements.", "At Ni1, Ni2, Pd1, Pd2 and Pd3, a coarser mesh of k-points may change the gradient by up to a quarter, or by 0.04 × 10²¹ V/m² where it is small."]}, "run_times": {"this_property": ["Our DFT code, r²SCAN single point with electric field gradients (11 atoms, 1,440 k-points, spin-polarised): 5.0 min on 16 vCPUs (Intel Xeon).", "Our DFT code, r²SCAN single point with electric field gradients on a coarser k-mesh as a check (11 atoms, 588 k-points, spin-polarised): 71 s on 16 vCPUs (Intel Xeon).", "Our DFT code, r²SCAN single point (11 atoms, 784 k-points, spin-polarised): 2.9 min on 16 vCPUs (Intel Xeon).", "Together these used 2.4 vCPU-hours."]}}